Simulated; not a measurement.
{"formula": "Y8CuSe4S3", "space_group": "R-3m", "property": "electric field gradients and quadrupole couplings", "method": {"name": "r²SCAN", "program": "dft", "known_error": "In our tests on 74 crystals, 83 quadrupole couplings of various elements lay typically 10% from the measured ones, and within 25% four times in five, though small ones can be far off."}, "caution": "Some of these results are doubtful; see the notes after them.", "structure": {"cell": {"a": 7.99, "c": 19.879}, "sites": [["Y", "6c", 0, 0, 0.2567], ["Y", "18h", 0.1634, 0.8366, 0.077], ["Cu", "3a", 0, 0, 0], ["Se", "3b", 0, 0, 0.5], ["Se", "9d", 0.5, 0, 0.5], ["S", "9e", 0.5, 0, 0]], "relaxed_in": "r²SCAN", "starting_structure": "a calculated one from the Alexandria database"}, "values": {"sites": null}, "ground_state": {"method": "r²SCAN", "program": "dft", "energy_above_hull_meV_per_atom": 8, "magnetic_order": "none"}, "notes_on_the_results": {"notes": ["The gradients are for atoms at rest. Vzz is the tensor's principal value of largest size, in 10²¹ V/m², and η its asymmetry. C_Q is the size of eQVzz/h, for ⁶³Cu, which has spin 3/2 and Q = −220 mb (Stone, IAEA, INDC(NDS)-0833, 2021). A site's number counts its element's sites in the structure's order. None is given as a value, since a gradient at Cu didn't settle.", "The gradient at Cu didn't settle, since its Vzz of about +0.03 changes by 0.19 on a coarser mesh of k-points.", "Vzz at other sites: Y1 −0.13, Y2 −3.67, Se1 +2.29, Se2 +3.16, S −1.25.", "At another element's site that isn't called unsure, a coarser mesh of k-points may change the gradient by up to a quarter, or by 0.04 × 10²¹ V/m² where it is small."]}, "run_times": {"this_property": ["r²SCAN single point with electric field gradients, 2 runs (16 atoms): 12 s (320 k-points) and 22 s (8×8×8 k-mesh) on 16 vCPUs (AMD EPYC)."]}}